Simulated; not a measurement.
{"formula": "RuAsS", "space_group": "P2_1/c", "property": "surface energy and band edges", "of": {"face": "(1 0 0)", "termination": "S, with Ru at 0.32 Å beneath it as cut"}, "method": {"name": "r²SCAN on a slab, with HSE06 for the band edges that are marked so", "program": "dft", "known_error": "In our tests on ten faces, ionisation energies were on average 0.4 eV off in HSE06 and 0.8 in r²SCAN, and up to 1.1 and 1.7 too low (MgO), and seven faces' affinities 0.3 and 0.4 eV off on average, and up to 0.9 and 1.2; the surface energy is untested."}, "notes": ["The band edges given are the crystal's own.", "The surface stress is rough: in our test on one face of a metal, it went from 0.8 to 1.9 N/m with the mesh and the thickness.", "The cut breaks 11.3 Ru–S (2.31 Å) and 5.7 Ru–Ru (2.82 Å) bonds per nm², for the two new faces together.", "The slab is bare and stoichiometric. A learned potential (PET-OMat) chose its cut and starting positions, from which r²SCAN relaxed it, with its middle held. A reconstruction may have been missed."], "caution": "Some of these results are doubtful; see the notes after them.", "values": {"surface_energy_J_per_m2": 1.28, "ionisation_energy_eV": 6.07, "electron_affinity_eV": 5.05, "ionisation_energy_hse06_eV": 6.62, "electron_affinity_hse06_eV": 5.05, "work_function_eV": 5.05, "gap_at_face_eV": 0.0, "tensile_surface_stress_averaged_over_directions_N_per_m": -1.2, "outer_atoms_move_out_from_slab_middle_A": {"S": -0.15}}, "structure": {"cell": {"a": 5.924, "b": 5.91, "c": 5.97, "beta": 111.15}, "sites": [["Ru", "4e", 0.216, 0.0052, 0.2036], ["As", "4e", 0.35, 0.6259, 0.1283], ["S", "4e", 0.1573, 0.126, 0.815]], "relaxed_in": "r²SCAN", "starting_structure": "a calculated one from the Materials Project", "slab": {"atoms": 36, "thickness_A": 16.6, "surface_cell": {"a": 5.91, "b": 5.97, "gamma": 90.0}}}, "ground_state": {"method": "r²SCAN", "program": "dft", "energy_above_hull_meV_per_atom": 0, "magnetic_order": "none"}, "notes_on_the_results": {"notes": ["The face has states of its own at the Fermi level. Moments or a larger reconstruction could open a gap and lower the energy.", "The band edges in HSE06 rest on its gap for the crystal, of 1.56 eV. In our tests on eight semiconductors of Ru or Ir, HSE06's gaps were 0.3 eV wider than measured on average, and r²SCAN's were the nearer in six.", "HSE06 was run on a mesh that is coarse for a slab with no gap, so its band edges are less sure.", "The remaining notes are on the crystal's structure and ground state.", "At its size, the gap in r²SCAN is typically 20 to 40% too narrow, by our tests, and can be under half the real one."]}, "run_times": {"this_property": ["The learned potential PET-OMat, first guess at the structure, which DFT may not use (12 atoms): 8 s on 4 vCPUs (AMD EPYC).", "The learned potential PET-OMat, screening and relaxations of candidate slabs, 3 runs (at most 128 atoms): from 43 s (1 face) to 2.9 min (14 faces) on 16 vCPUs, summing to 4.6 min.", "r²SCAN relaxation in a fixed cell, 8 runs (cell with vacuum): from 11 s (24 atoms, 9 k-points, 7 steps) to 69 s (36 atoms, 49 k-points, 7 steps) on 16 vCPUs (AMD EPYC), summing to 3.9 min.", "r²SCAN single point, 8 runs: from 10 s (24 atoms, 16 k-points, cell with vacuum) to 75 s (36 atoms, 100 k-points, cell with vacuum) on 16 vCPUs (AMD EPYC), summing to 5.3 min.", "r²SCAN single point, 4 runs: from 14 s (24 atoms, 9 k-points, cell with vacuum) to 44 s (24 atoms, 25 k-points, cell with vacuum) on 4 vCPUs (AMD EPYC), summing to 88 s.", "HSE06 single point with band energies (12 atoms, 80 k-points, bands at 5 k-points): 30 s on 16 vCPUs (AMD EPYC).", "r²SCAN single point with band energies, 2 runs (12 atoms, bands at 1 k-point): 8 s (36 k-points) and 10 s (80 k-points) on 4 vCPUs (AMD EPYC).", "r²SCAN single point with band energies (36 atoms, 25 k-points, bands at 38 k-points, cell with vacuum): 58 s on 16 vCPUs (AMD EPYC).", "HSE06 single point, 3 runs (24 atoms, cell with vacuum): from 44 s (9 k-points) to 62 s (16 k-points) on 16 vCPUs (AMD EPYC), summing to 2.8 min.", "Together these used 4.9 vCPU-hours.", "These runs were for 3 cuts of its faces together."]}}